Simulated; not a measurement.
{"material": "amorphous SiO₂/largely crystalline HfO₂ with an oxide layer of 75% La and 25% Sm", "family": "dipole layers between amorphous silica and largely crystalline hafnia", "design": {"dopant": "La", "codopant": "Sm", "share": 25}, "added_cations_1e14_per_cm2": {"La": 5.44, "Sm": 1.81}, "method": "Learned potentials made this structure. NEP89 quenched the two films, and PET-MAD relaxed them, and then, with every mass set to 25 u, melted the middle of the stack at 5000 K, held it at 3200 K for 4.5 ps, cooled it to 1400 K in 9 ps and then to 100 K, and relaxed it. r²SCAN in our DFT code at 500 eV (PAW, Γ point, dipole correction) then relaxed it for up to 12 steps, towards 0.12 eV/Å. Atoms tagged 0 stayed where the potentials put them, and those tagged 2 moved as one body. The undoped stacks' and crystalline oxides' values were calculated beforehand in our DFT code, with the same PAW files. A threshold shift is the vacuum step of a blank, which is the same stack with a layer of HfO₂, less this stack's. The learned potential is poor for open 4f shells, so it melted Y in place of Sm, and only the DFT relaxation tells the two apart. There Sm is trivalent, with its 4f electrons held in the core, so their levels are left out of the gap.", "check_against_measurements": "This method missed its check: for six elements, differences between mean shifts were 0.32 V off, where 0.25 was allowed and predicting no change gives 0.44. That supports a large change's direction, and not its size. The other quantities are unchecked. No measured shift was compared for Sm.", "limits": "There is no silicon channel, gate metal or fixed charge, and the layer was put at the interface by hand. The potentials have no explicit long-range electrostatics. PET-MAD's energies favour large dipoles more than r²SCAN's do, so it probably exaggerates differences between layers. The slab's free faces can set its gap. The melt's height is fixed by an assumed volume for each oxide, which the added thickness mostly repeats.", "note": "This is one small glass. Its step scatters from glass to glass by 0.6 to 1.2 V, depending on the layer, so only the mean of many is a prediction. A state's shares are as our DFT code divides it among the atoms, and another division would give other shares.", "caution": "Some of these results are doubtful; see the notes after them.", "zero_of_the_shifts": "The blank only adds HfO₂ to HfO₂, which should shift nothing, yet its vacuum step lies 0.26 ± 0.05 V from that of the stack with no layer, for an unknown cause. So the zero of these shifts is unsure by about that much, and those from the blank were mostly more negative than the measured ones.", "threshold_shift_of_all_cells_V": {"mean": -0.629, "standard_error": 0.072, "cells": 127, "mean_from_the_stack_with_no_layer": -0.373}, "r2SCAN": {"vacuum_step_hafnia_less_silica_eV": -0.859, "slab_gap_eV": 4.31, "highest_filled_state_shares": {"O": 0.94, "Si": 0.0, "Hf": 0.03, "La": 0.01, "Sm": 0.02}, "lowest_empty_state_shares": {"O": 0.4, "Si": 0.0, "Hf": 0.6, "La": 0.0, "Sm": 0.0}, "threshold_shift_V": -0.107, "largest_force_left_eV_per_angstrom": 0.114, "dopants": {"La": {"effective_coordination_number": 5.08, "oxygen_bond_angstrom": 2.416, "share_of_its_oxygens_on_Si": 0.46, "share_of_its_oxygens_on_Hf": 0.65}, "Sm": {"effective_coordination_number": 5.41, "oxygen_bond_angstrom": 2.345, "share_of_its_oxygens_on_Si": 0.5, "share_of_its_oxygens_on_Hf": 0.58}}, "Si_O_Si_bridges": 40, "oxygens_on_one_Si": 16, "O_O_bonds": 0}, "HSE06_on_that_structure": {"vacuum_step_hafnia_less_silica_eV": -0.951, "slab_gap_eV": 5.291}, "structure_from_the_learned_potentials": {"cell_angstrom": [10.5, 10.5, 29.0], "elements": "O Si Si Si O O O Si O O O O O O O Si O O Si Si O O Si O O Si O O Si O Si O Si O Si O O O Si O O O O O Si Si O O O Si O O O O Si O O Si O O O O O Si O Si O Si Si Si O O O O Hf O O O Hf Hf O Hf O Hf Hf O O Hf O O O O Hf O O O O Hf Hf O O O Hf O O Hf O O O O Hf O Hf Hf O O Hf Hf Hf O O O O O O O O O Hf O O Hf Hf Hf Hf O O O O Hf O O O O O La O O La O O Sm La La O La O O O O O Sm La O", "tags": "00010101100101010011101101110001011110000001000010010101011110101100010112121211111222221212111212222222112122211212121121221211112122121122211111111111111111111111", "positions_angstrom": [[7.743, 0.365, 5.342], [9.655, 6.299, 7.961], [7.18, 1.645, 6.217], [9.005, 6.844, 11.06], [1.966, 5.513, 5.544], [3.001, 3.796, 9.612], [10.245, 7.582, 7.176], [2.729, 9.619, 10.064], [1.516, 0.057, 10.694], [6.762, 8.245, 5.147], [7.498, 1.3, 7.795], [9.691, 10.255, 9.563], [8.402, 5.485, 7.31], [6.03, 1.26, 13.168], [0.429, 5.288, 7.882], [9.179, 1.993, 11.915], [3.124, 0.401, 6.568], [3.268, 7.054, 7.306], [0.448, 5.994, 13.335], [3.81, 4.188, 10.981], [5.151, 7.16, 11.795], [9.973, 4.476, 5.59], [3.809, 6.939, 10.838], [5.411, 4.649, 10.824], [5.882, 6.712, 7.135], [10.235, 2.316, 16.522], [8.755, 8.434, 11.362], [7.142, 9.972, 9.897], [1.796, 0.036, 7.438], [5.55, 1.588, 6.018], [4.544, 6.226, 7.893], [2.751, 8.146, 10.819], [3.195, 3.532, 7.985], [9.243, 6.671, 9.472], [6.082, 5.742, 11.876], [10.28, 2.043, 10.676], [2.269, 7.538, 16.563], [1.057, 1.199, 8.333], [6.973, 10.341, 8.344], [4.412, 6.795, 5.008], [4.245, 4.676, 7.511], [9.366, 8.758, 5.156], [4.045, 2.17, 8.093], [3.795, 3.166, 12.228], [7.913, 9.271, 5.737], [8.308, 4.665, 5.913], [7.144, 5.593, 5.109], [2.264, 9.379, 8.484], [3.026, 5.61, 19.09], [2.872, 6.86, 5.728], [5.365, 10.351, 7.986], [4.533, 6.682, 9.418], [7.734, 9.245, 7.385], [4.107, 10.282, 10.466], [6.051, 6.814, 5.523], [9.894, 1.881, 13.382], [7.751, 3.126, 5.887], [8.57, 9.849, 10.649], [8.166, 3.199, 12.068], [10.341, 6.43, 11.856], [5.858, 5.112, 13.34], [1.903, 3.441, 6.973], [7.636, 6.092, 11.539], [0.908, 4.65, 6.45], [3.076, 5.611, 11.404], [5.837, 8.906, 15.435], [0.64, 10.018, 6.467], [0.274, 8.526, 5.976], [4.538, 0.976, 7.136], [0.41, 0.825, 9.789], [1.712, 7.989, 5.338], [9.608, 6.165, 14.315], [2.284, 4.606, 16.413], [2.127, 5.809, 22.171], [10.042, 2.292, 19.881], [10.1, 2.314, 21.964], [0.576, 8.879, 18.2], [2.128, 9.309, 22.174], [5.023, 2.191, 19.793], [4.845, 5.898, 19.855], [1.708, 6.804, 13.971], [9.728, 5.829, 19.714], [4.099, 2.718, 15.017], [3.594, 9.308, 23.571], [6.258, 0.565, 22.469], [7.373, 2.316, 22.172], [4.845, 5.814, 21.987], [6.258, 7.563, 22.469], [0.418, 2.532, 18.026], [4.888, 0.562, 23.944], [7.002, 3.437, 15.108], [7.704, 4.065, 23.988], [10.053, 9.356, 19.802], [8.38, 8.984, 17.066], [0.842, 3.949, 20.237], [7.37, 9.315, 22.174], [0.656, 4.38, 13.329], [3.593, 2.308, 23.571], [8.85, 2.313, 23.552], [10.143, 7.564, 23.919], [7.702, 0.566, 23.987], [10.099, 5.812, 21.964], [3.592, 5.808, 23.569], [4.845, 9.314, 21.988], [4.327, 8.594, 14.761], [2.282, 9.304, 15.076], [2.445, 7.558, 23.987], [0.664, 0.576, 20.364], [2.446, 4.058, 23.987], [4.889, 7.56, 23.944], [1.014, 0.558, 22.452], [6.246, 1.956, 18.098], [1.993, 7.475, 18.622], [1.014, 4.058, 22.449], [5.931, 10.406, 16.196], [2.445, 0.558, 23.992], [5.559, 3.033, 13.74], [8.85, 5.812, 23.551], [1.961, 4.101, 18.267], [5.728, 4.079, 20.297], [10.144, 4.06, 23.92], [5.927, 5.809, 18.196], [10.141, 0.563, 23.92], [4.889, 4.062, 23.945], [2.777, 10.399, 16.509], [4.846, 2.315, 21.988], [3.61, 2.975, 18.477], [6.125, 0.629, 20.47], [4.908, 9.487, 19.916], [0.796, 7.534, 20.355], [2.128, 2.307, 22.173], [7.14, 7.512, 18.226], [1.013, 7.559, 22.449], [8.849, 9.313, 23.552], [7.526, 0.246, 17.722], [7.372, 5.814, 22.172], [6.082, 7.482, 20.289], [8.811, 3.956, 19.516], [7.704, 7.563, 23.986], [6.258, 4.064, 22.47], [10.099, 9.313, 21.964], [0.872, 1.77, 15.572], [2.76, 0.031, 13.576], [8.848, 0.562, 19.262], [6.874, 9.074, 14.185], [1.921, 2.298, 13.638], [8.563, 6.1, 17.782], [3.964, 0.515, 19.122], [3.505, 6.045, 15.316], [3.678, 7.976, 19.501], [0.217, 9.186, 14.966], [8.897, 4.034, 14.03], [4.919, 9.954, 12.574], [10.149, 7.295, 16.315], [0.609, 5.885, 18.268], [7.406, 4.042, 17.419], [9.56, 3.744, 16.152], [8.908, 1.294, 16.536], [8.557, 0.436, 11.857], [8.761, 7.696, 19.715], [6.098, 7.645, 16.408], [4.195, 1.354, 16.843], [8.856, 10.353, 14.466], [6.354, 9.371, 18.595]]}, "structure_after_r2SCAN": {"cell_angstrom": [10.5, 10.5, 29.0], "elements": "O Si Si Si O O O Si O O O O O O O Si O O Si Si O O Si O O Si O O Si O Si O Si O Si O O O Si O O O O O Si Si O O O Si O O O O Si O O Si O O O O O Si O Si O Si Si Si O O O O Hf O O O Hf Hf O Hf O Hf Hf O O Hf O O O O Hf O O O O Hf Hf O O O Hf O O Hf O O O O Hf O Hf Hf O O Hf Hf Hf O O O O O O O O O Hf O O Hf Hf Hf Hf O O O O Hf O O O O O La O O La O O Sm La La O La O O O O O Sm La O", "tags": "00010101100101010011101101110001011110000001000010010101011110101100010112121211111222221212111212222222112122211212121121221211112122121122211111111111111111111111", "positions_angstrom": [[7.743, 0.365, 5.342], [9.655, 6.299, 7.961], [7.18, 1.645, 6.217], [9.039, 6.822, 11.05], [1.966, 5.513, 5.544], [2.989, 3.812, 9.596], [10.245, 7.582, 7.176], [2.733, 9.628, 10.061], [1.501, 0.042, 10.688], [6.762, 8.245, 5.147], [7.498, 1.3, 7.795], [9.699, 10.205, 9.524], [8.402, 5.485, 7.31], [6.07, 1.189, 13.169], [0.429, 5.288, 7.882], [9.15, 1.969, 11.855], [3.124, 0.401, 6.568], [3.268, 7.054, 7.306], [0.55, 6.006, 13.268], [3.84, 4.194, 10.939], [5.206, 7.141, 11.764], [9.973, 4.476, 5.59], [3.842, 6.944, 10.835], [5.435, 4.658, 10.758], [5.882, 6.712, 7.135], [10.209, 2.199, 16.42], [8.767, 8.406, 11.357], [7.146, 9.929, 9.883], [1.796, 0.036, 7.438], [5.55, 1.588, 6.018], [4.544, 6.226, 7.893], [2.801, 8.166, 10.84], [3.195, 3.532, 7.985], [9.23, 6.679, 9.457], [6.117, 5.718, 11.838], [10.262, 2.02, 10.629], [2.208, 7.361, 16.477], [1.057, 1.199, 8.333], [6.973, 10.341, 8.344], [4.412, 6.795, 5.008], [4.245, 4.676, 7.511], [9.366, 8.758, 5.156], [4.045, 2.17, 8.093], [3.833, 3.134, 12.147], [7.913, 9.271, 5.737], [8.308, 4.665, 5.913], [7.144, 5.593, 5.109], [2.264, 9.379, 8.484], [2.946, 5.457, 19.048], [2.872, 6.86, 5.728], [5.365, 10.351, 7.986], [4.54, 6.706, 9.403], [7.734, 9.245, 7.385], [4.1, 10.326, 10.423], [6.051, 6.814, 5.523], [9.858, 1.894, 13.32], [7.751, 3.126, 5.887], [8.583, 9.806, 10.616], [8.116, 3.158, 11.947], [10.402, 6.406, 11.789], [5.894, 5.055, 13.281], [1.903, 3.441, 6.973], [7.689, 6.046, 11.546], [0.908, 4.65, 6.45], [3.115, 5.611, 11.389], [5.81, 8.751, 15.322], [0.64, 10.018, 6.467], [0.274, 8.526, 5.976], [4.538, 0.976, 7.136], [0.399, 0.796, 9.769], [1.712, 7.989, 5.338], [9.714, 6.188, 14.24], [2.316, 4.454, 16.368], [2.043, 5.658, 22.07], [9.977, 2.136, 19.784], [10.016, 2.163, 21.864], [0.531, 8.737, 18.115], [2.044, 9.159, 22.073], [4.96, 2.039, 19.691], [4.782, 5.748, 19.754], [1.81, 6.878, 13.822], [9.672, 5.686, 19.613], [4.028, 2.671, 14.869], [3.51, 9.157, 23.47], [6.174, 0.414, 22.369], [7.289, 2.166, 22.071], [4.762, 5.664, 21.886], [6.174, 7.412, 22.369], [0.36, 2.388, 17.939], [4.805, 0.411, 23.843], [6.924, 3.396, 15.069], [7.62, 3.914, 23.887], [9.995, 9.219, 19.701], [8.317, 8.853, 16.936], [0.769, 3.802, 20.151], [7.287, 9.164, 22.074], [0.789, 4.401, 13.29], [3.51, 2.157, 23.471], [8.766, 2.163, 23.451], [10.059, 7.413, 23.818], [7.618, 0.415, 23.886], [10.015, 5.662, 21.864], [3.508, 5.658, 23.468], [4.761, 9.163, 21.887], [4.321, 8.452, 14.618], [2.237, 9.099, 14.876], [2.362, 7.407, 23.887], [0.601, 0.429, 20.269], [2.362, 3.908, 23.886], [4.805, 7.409, 23.844], [0.93, 0.408, 22.352], [6.188, 1.806, 18.0], [1.954, 7.32, 18.527], [0.93, 3.908, 22.349], [5.889, 10.241, 16.086], [2.361, 0.407, 23.892], [5.535, 2.966, 13.665], [8.766, 5.662, 23.451], [1.894, 3.96, 18.198], [5.671, 3.925, 20.193], [10.06, 3.909, 23.819], [5.842, 5.662, 18.084], [10.057, 0.412, 23.819], [4.805, 3.911, 23.845], [2.694, 10.09, 16.407], [4.762, 2.164, 21.888], [3.512, 2.811, 18.436], [6.058, 0.48, 20.376], [4.863, 9.337, 19.811], [0.747, 7.392, 20.257], [2.044, 2.156, 22.073], [7.064, 7.36, 18.129], [0.929, 7.409, 22.349], [8.765, 9.162, 23.451], [7.464, 0.114, 17.604], [7.288, 5.663, 22.072], [6.033, 7.322, 20.189], [8.756, 3.805, 19.422], [7.62, 7.412, 23.886], [6.174, 3.913, 22.37], [10.015, 9.162, 21.864], [0.9, 1.7, 15.5], [2.78, -0.047, 13.499], [8.793, 0.418, 19.146], [6.862, 8.92, 14.083], [1.902, 2.232, 13.54], [8.494, 5.955, 17.705], [3.902, 0.348, 19.034], [3.537, 5.902, 15.263], [3.67, 7.807, 19.348], [0.17, 9.097, 14.814], [8.844, 4.08, 13.942], [4.932, 9.898, 12.522], [10.079, 7.263, 16.296], [0.552, 5.744, 18.174], [7.348, 3.882, 17.361], [9.529, 3.63, 16.071], [8.886, 1.168, 16.43], [8.563, 0.404, 11.805], [8.712, 7.564, 19.602], [6.024, 7.487, 16.304], [4.029, 1.196, 16.706], [8.803, 10.243, 14.358], [6.335, 9.233, 18.512]]}, "notes_on_the_results": {"known_limit": "Where our DFT code holds a lanthanide's 4f shell in the core, it uses pslibrary's PAW files with an added f projector. That projector was set by agreement with VASP, so a repeat in VASP isn't wholly independent. "}, "run_times": ["melt and quench of 2 cells with the learned potential PET-MAD, 64 runs (164 atoms): 2,258 to 6,462 s each on 4 vCPUs (AMD EPYC, Intel Xeon).", "r²SCAN relaxation in our DFT code, 128 runs (164 atoms): 135 to 974 s each on 16 vCPUs (AMD EPYC, Intel Xeon).", "HSE06 single point in our DFT code, 4 runs (164 atoms): 419 to 680 s each on 16 vCPUs (AMD EPYC, Intel Xeon)."]}